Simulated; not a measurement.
{"formula": "RbPr(CO3)2", "space_group": "C2/c", "property": "band gap", "method": {"name": "HSE06, without phonons or spin–orbit coupling", "program": "our DFT code", "known_error": "In our tests on crystals other than halides to which it gave 4 to 6 eV, HSE06 missed 14 measured band gaps by 0.4 eV on average, nearly always too narrow, and 28 edges of absorption by as much, either way."}, "notes": ["Real 4f levels can lie within the gap, and absorb light below it.", "Coordinates of k are in the reciprocal axes of the conventional cell.", "The remaining notes are on the crystal's structure and ground state.", "Pr is calculated as trivalent, with its 4f electrons held in the core, so their moment and levels are left out. Its PAW file is pslibrary's, regenerated with an added f projector that was set by agreement with VASP.", "Pr's filled 4f level can really lie above the anions' bands, and narrow the gap greatly. Pr₂O₃'s measured optical gap is 3.9 eV (quoted by Boust et al., arXiv:2110.00400), while in our test HSE06 gave 5.3 with Pr's 4f shell frozen."], "structure": {"cell": {"a": 8.898, "b": 9.816, "c": 7.251, "beta": 111.58}, "sites": [["Rb", "4e", 0, 0.1215, 0.25], ["Pr", "4e", 0, 0.6016, 0.25], ["C", "8f", 0.2305, 0.3815, 0.2595], ["O", "8f", 0.0904, 0.3851, 0.1133], ["O", "8f", 0.174, 0.2183, 0.7198], ["O", "8f", 0.2357, 0.0188, 0.6177]], "relaxed_in": "r²SCAN", "starting_structure": "a calculated one from the Alexandria database"}, "values": {"band_gap_eV": 5.98, "gap_type": "direct", "valence_top_at": "zone-boundary point k = (0, 1, 0)", "conduction_bottom_at": "zone-boundary point k = (0, 1, 0)", "least_direct_gap_eV": 5.98}, "ground_state": {"method": "r²SCAN", "program": "our DFT code", "energy_above_hull_meV_per_atom": 0, "band_gap_eV": 4.73, "magnetic_order_without_4f_moments": "none"}, "run_times": {"this_property": ["Our DFT code, HSE06 single point with band energies (20 atoms, 18 k-points, bands at 4 k-points): 40 s on 16 vCPUs (Intel Xeon)."]}}